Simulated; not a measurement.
{"formula": "RbUBr5", "space_group": "C2/c", "property": "magnetic ordering temperature, exchange couplings and magnons", "method": {"name": "r²SCAN+U (U = 1 eV on uranium) fit to collinear orders' energies, with a classical Monte Carlo", "program": "The DFT code and UppASD 6.0.2", "known_error": "Our tests had too few crystals with such spins to give its error."}, "notes": ["These values belong to the calculated collinear order, which may well not be the real one, and another order would have others.", "The couplings are from the energies of collinear orders, with the relaxed crystal held. 12 runs were made, in cells of up to 28 atoms. The k-meshes have 12 to 18 points.", "The Curie–Weiss temperature is much rougher than an ordering temperature, and can have the wrong sign where couplings compete.", "With the same couplings, quantum spins S would have mean-field and Curie–Weiss temperatures (S + 1)/S times as large as these classical ones.", "With a U the couplings and magnons may still be too strong. Classical spins order too low, which can hide that in the temperature.", "The remaining notes are on the crystal's structure and ground state.", "The ground state's moments on uranium are the spins alone, without the orbital moments that spin–orbit coupling brings. The real moments on uranium, and their order, may be quite different, or they may vanish.", "In our tests on UO₂, CeO₂ and CeF₃, the gap in r²SCAN+U was about 1 to 3 eV too narrow (against the measured gaps in Chen and Kaltsoyannis, J. Phys. Chem. C 126, 11426, 2022; Lukens et al., Chemical Science, 2023; and Itoh et al., Journal of Luminescence, 2009).", "With spin–orbit coupling a gap in r²SCAN+U is usually too narrow, so it needn't be nearer the real one than the gap without.", "r²SCAN+U can choose the wrong magnetic order, or give one to a crystal that really has none."], "caution": "Some of these results are doubtful; see the notes after them.", "structure": {"cell": {"a": 12.788, "b": 8.422, "c": 11.529, "beta": 113.74}, "sites": [["Rb", "4e", 0, 0.4792, 0.25], ["U", "4a", 0, 0, 0], ["Br", "4e", 0, 0.0573, 0.25], ["Br", "8f", 0.1016, 0.2941, 0.023], ["Br", "8f", 0.2071, 0.142, 0.6189]], "relaxed_in": "r²SCAN+U (U = 1 eV on uranium)", "starting_structure": "a calculated one from the Alexandria database"}, "values": {"neel_temperature_K": null}, "ground_state": {"method": "r²SCAN+U", "program": "dft", "energy_above_hull_meV_per_atom": 36, "magnetic_order": "antiferromagnetic", "kind_of_order_is_decided_in_this_method": false}, "notes_on_the_results": {"notes": ["Because of the f moments of U, none of the figures below is given as a value.", "They are fitted to E = −Σ J e·e over pairs of unit vectors, so a positive J favours parallel spins. There are 5 couplings, out to 8.4 Å, which take in those of longer bonds. Of the couplings, 2 are too small to tell from none, and taken as none. The fit misses the energies by 0.02 meV per spin, where those energies span 0.43 meV per spin. So large a misfit could hide weak couplings that matter, so the results are rough. The spins are U 2.0 μB, by the orders' net moments. Spin–orbit coupling is left out, and the functional describes the f moments of U badly, so what follows may be far from the truth.", "The chief couplings in meV, each with the first atom's number of such neighbours and how their spins lie: U–U −0.17 (2 at 5.76 Å, opposed), −0.04 (2 at 7.66 Å, parallel), −0.01 (4 at 7.88 Å, opposed).", "All of one atom's couplings add up to: U +0.31 meV. In such a sum each counts as positive where it favours this order. In the model, parallel spins lie 0.39 meV per spin above this order, with the structure held.", "Cooled in UppASD, the model ends in another collinear order, 0.02 meV per spin below this order. That gain is 12.6% of the cooled state's energy. In that state the U–U pairs at 7.66 Å that are parallel in this order have a mean cosine of −1.00, and the U–U pairs at 7.88 Å that are opposed in this order have a mean cosine of +1.00. The gain is under twice what the fit misses its own energies by, so it doesn't show which state is really lower.", "In a classical Monte Carlo (UppASD) the cooled state orders at 0.41 K, against 1.4 K in mean field. That state isn't the collinear order that was calculated. The Curie–Weiss temperature is −1.8 K for these classical spins.", "The remaining notes are on the crystal's structure and ground state.", "The magnetic order is undecided, since the lowest states are too close to rank with confidence.", "The gap depends on the order: in r²SCAN+U and on the same k-points, another state, with a net moment of 2.0 μB per formula unit, has a gap that is 0.12 eV narrower."]}, "run_times": {"this_property": ["r²SCAN+U single point, 2 runs (14 atoms, 18 k-points, spin-polarised): 85 s to 1.7 min each on 4 vCPUs (Intel Xeon).", "r²SCAN+U single point, 10 runs (28 atoms, 12 k-points, spin-polarised): 48 s to 1.8 min each on 16 vCPUs (Intel Xeon), summing to 13 min.", "UppASD, classical Heisenberg Monte Carlo temperature scan with the model's ground state (2 spins and 8 couplings per cell, supercells of some thousands of spins): 27 s on 16 vCPUs (AMD EPYC).", "Together these used 3.8 vCPU-hours."]}}